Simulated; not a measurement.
{"formula": "Ce2NiF10·8H2O", "space_group": "P2_1/c", "property": "electric field gradients and quadrupole couplings", "method": {"name": "r²SCAN+U+rVV10 (U = 2.4 eV on Ni)", "program": "our DFT code", "known_error": "In our tests on 74 crystals, none a known magnet or with a U, 83 quadrupole couplings lay typically 10% from the measured ones, but small ones can be far off, and in four salts with nearly degenerate d orbitals Fe's Mössbauer splittings were mostly 1.6 to 3 times too large."}, "notes": ["The gradients are for atoms at rest. Vzz is the tensor's principal value of largest size. A coupling is the size of eQVzz/h, for the isotope's tabulated quadrupole moment Q (Stone, IAEA, INDC(NDS)-0833, 2021). A site's number counts its element's sites in the structure's order.", "Spin–orbit coupling is left out, which can move the gradients at and beside Ce. In our tests it moved some heavy elements' by next to nothing, and Bi's in Bi₂Se₃ by over half.", "The gradient at Ni is less sure than the known error says. In our repeats of gradients over 0.3 × 10²¹ V/m² that passed our other checks, our DFT code's and VASP's sizes differed by over a quarter at 17 of 48 sites of Ni and 12 of 44 of Ir, against 4% of all others.", "The gradients are those of the magnetic state, whose order, uneven filling of the orbitals or slight distortion can give a site a gradient or an asymmetry that the structure's symmetry forbids. Where it makes a site's atoms differ, the largest is given. An NQR line leaves out the hyperfine field of that order, which would split it.", "Our tests had no ²H. Where water or a CH₃, NH₃ or NH₄ group turns, a measured coupling is an average, and can be far smaller.", "The remaining notes are on the crystal's structure and ground state.", "In our tests on five chlorides and bromides, the gap in r²SCAN with a U was up to 1.5 eV too narrow. We have tested no fluoride, whose gap may be several eV too narrow.", "r²SCAN+U+rVV10 can choose the wrong magnetic order, or give one to a crystal that really has none."], "caution": "Some of these results are doubtful; see the notes after them.", "values": {"sites": {"Ce": {"Vzz_1e21_V_per_m2": null}, "Ni": {"Vzz_1e21_V_per_m2": -0.42, "asymmetry": 0.86, "isotope": "61Ni", "quadrupole_coupling_size_MHz": 1.65, "highest_NQR_line_MHz": 0.919}, "O1": {"Vzz_1e21_V_per_m2": -15.0, "asymmetry": 0.59, "Vzz_axis": "at 87° to the line to its nearest atom, an H", "isotope": "17O", "quadrupole_coupling_size_MHz": 9.31, "highest_NQR_line_MHz": 2.64}, "O2": {"Vzz_1e21_V_per_m2": -10.5, "asymmetry": 0.92, "Vzz_axis": "at 85° to the line to its nearest atom, an H", "isotope": "17O", "quadrupole_coupling_size_MHz": 6.48, "highest_NQR_line_MHz": 1.74}, "O3": {"Vzz_1e21_V_per_m2": -14.4, "asymmetry": 0.66, "Vzz_axis": "at 85° to the line to its nearest atom, an H", "isotope": "17O", "quadrupole_coupling_size_MHz": 8.89, "highest_NQR_line_MHz": 2.49}, "O4": {"Vzz_1e21_V_per_m2": -12.6, "asymmetry": 0.85, "Vzz_axis": "at 89° to the line to its nearest atom, an H", "isotope": "17O", "quadrupole_coupling_size_MHz": 7.81, "highest_NQR_line_MHz": 2.12}, "H1": {"Vzz_1e21_V_per_m2": 3.27, "asymmetry": 0.15, "isotope": "2H", "quadrupole_coupling_size_MHz": 0.226, "highest_NQR_line_MHz": 0.178}, "H2": {"Vzz_1e21_V_per_m2": 3.55, "asymmetry": 0.14, "isotope": "2H", "quadrupole_coupling_size_MHz": 0.245, "highest_NQR_line_MHz": 0.193}, "H3": {"Vzz_1e21_V_per_m2": 2.74, "asymmetry": 0.09, "isotope": "2H", "quadrupole_coupling_size_MHz": 0.19, "highest_NQR_line_MHz": 0.146}, "H4": {"Vzz_1e21_V_per_m2": 3.31, "asymmetry": 0.08, "isotope": "2H", "quadrupole_coupling_size_MHz": 0.229, "highest_NQR_line_MHz": 0.176}, "H5": {"Vzz_1e21_V_per_m2": 3.51, "asymmetry": 0.12, "isotope": "2H", "quadrupole_coupling_size_MHz": 0.242, "highest_NQR_line_MHz": 0.189}, "H6": {"Vzz_1e21_V_per_m2": 3.71, "asymmetry": 0.12, "isotope": "2H", "quadrupole_coupling_size_MHz": 0.256, "highest_NQR_line_MHz": 0.2}, "H7": {"Vzz_1e21_V_per_m2": 3.8, "asymmetry": 0.1, "isotope": "2H", "quadrupole_coupling_size_MHz": 0.263, "highest_NQR_line_MHz": 0.204}, "H8": {"Vzz_1e21_V_per_m2": 3.64, "asymmetry": 0.11, "isotope": "2H", "quadrupole_coupling_size_MHz": 0.252, "highest_NQR_line_MHz": 0.196}, "F1": {"Vzz_1e21_V_per_m2": -3.14, "asymmetry": 0.93}, "F2": {"Vzz_1e21_V_per_m2": -4.15, "asymmetry": 0.51}, "F3": {"Vzz_1e21_V_per_m2": -5.16, "asymmetry": 0.32}, "F4": {"Vzz_1e21_V_per_m2": -5.07, "asymmetry": 0.39}, "F5": {"Vzz_1e21_V_per_m2": 6.82, "asymmetry": 0.2}}}, "structure": {"cell": {"a": 10.814, "b": 6.94, "c": 8.74, "beta": 94.61}, "sites": [["Ce", "4e", 0.4529, 0.1542, 0.8231], ["Ni", "2a", 0, 0, 0], ["O", "4e", 0.0279, 0.2233, 0.4303], ["O", "4e", 0.1016, 0.6191, 0.3327], ["O", "4e", 0.1628, 0.014, 0.1365], ["O", "4e", 0.2127, 0.5691, 0.9624], ["H", "4e", 0.0188, 0.6791, 0.1643], ["H", "4e", 0.0991, 0.1378, 0.4506], ["H", "4e", 0.1447, 0.7358, 0.3774], ["H", "4e", 0.1651, 0.5237, 0.3109], ["H", "4e", 0.1838, 0.1361, 0.1881], ["H", "4e", 0.2383, 0.5211, 0.5892], ["H", "4e", 0.2593, 0.5948, 0.0602], ["H", "4e", 0.2778, 0.5379, 0.8954], ["F", "4e", 0.2509, 0.1669, 0.7824], ["F", "4e", 0.3839, 0.6442, 0.2069], ["F", "4e", 0.3847, 0.5644, 0.4982], ["F", "4e", 0.3974, 0.0278, 0.2866], ["F", "4e", 0.4298, 0.2033, 0.5619]], "relaxed_in": "r²SCAN+U+rVV10 (U = 2.4 eV on Ni)", "starting_structure": "a measured one from the Crystallography Open Database"}, "ground_state": {"method": "r²SCAN+U+rVV10", "program": "our DFT code", "energy_above_hull_meV_per_atom": 0, "magnetic_order": "ferromagnetic", "kind_of_order_is_decided_in_this_method": false}, "notes_on_the_results": {"notes": ["In 10²¹ V/m², Vzz comes out as −7.58 (asymmetry 0.77) at Ce. That isn't given as a value, since the f shell may be partly filled, and this calculation can't be relied on for which of its orbitals are filled.", "By Löwdin's projections, O1's p orbital along the axis of Vzz holds 1.96 electrons, and the two across it 1.58 each on average; O3's p orbital along the axis of Vzz holds 1.94 electrons, and the two across it 1.58 each on average; O4's p orbital along the axis of Vzz holds 1.89 electrons, and the two across it 1.57 each on average. These counts move charge from anions to cations, so they compare only between sites with like neighbours, and to about 0.03 electron. In our tests such counts followed large changes of a gradient, but not always those of about 10%.", "Where the asymmetry is near 1, Vzz's sign and axis say little.", "The remaining notes are on the crystal's structure and ground state.", "The magnetic order is undecided, since the lowest states are too close to rank with confidence."]}, "run_times": {"this_property": ["Our DFT code, r²SCAN+U+rVV10 single point with electric field gradients (74 atoms, 72 k-points, spin-polarised): 2.6 min on 16 vCPUs (AMD EPYC).", "Our DFT code, r²SCAN+U+rVV10 single point (74 atoms, 72 k-points, spin-polarised): 2.9 min on 16 vCPUs (AMD EPYC).", "Together these used 88 vCPU-minutes."]}}